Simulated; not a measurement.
{"formula": "YZnGa", "space_group": "P6_3/mmc", "property": "surface energy and work function", "of": {"face": "(0 0 0 1)", "terminations": ["ZnGa, with Y at 1.84 Å beneath it as cut", "Y, with ZnGa at 1.84 Å beneath it as cut"]}, "method": {"name": "r²SCAN on a slab", "program": "dft", "known_error": "In our r²SCAN tests, work functions were 0.2 eV too low on average and up to 0.7 (37 faces of 16 crystals), and five elements' mean surface energies within 21% of measurement; compounds' are untested."}, "notes": ["The surface stress is rough: in our test on one face of a metal, it went from 0.8 to 1.9 N/m with the mesh and the thickness.", "The cut breaks 18.4 Y–Ga (3.11 Å), 18.4 Y–Zn (3.11 Å) and 6.1 Y–Y (3.69 Å) bonds per nm², for the two new faces together.", "The slab's two sides differ, so its energy and stress are their means, and any pair of numbers is in the order of the terminations.", "The slab is bare and stoichiometric. A learned potential (PET-OMat) chose its cut and starting positions, from which r²SCAN relaxed it, with its middle held. A reconstruction may have been missed, and no other thickness was tried.", "The remaining notes are on the crystal's structure and ground state.", "A real form can lie above another if it is made at high pressure or temperature. DFT can also misrank two forms, as r²SCAN puts rutile above anatase, and hcp Co above bcc."], "caution": "Some of these results are doubtful; see the notes after them.", "values": {"mean_surface_energy_J_per_m2": 1.4, "work_function_eV": [4.37, 2.85], "mean_tensile_surface_stress_averaged_over_directions_N_per_m": 0.3, "outer_atoms_move_out_from_slab_middle_A": [{"Zn": -0.23, "Ga": -0.29}, {"Y": -0.03}]}, "structure": {"cell": {"a": 4.344, "c": 7.376}, "sites": [["Y", "2a", 0, 0, 0], ["Zn", "2c", "1/3", "2/3", 0.25], ["Ga", "2d", "1/3", "2/3", 0.75]], "relaxed_in": "r²SCAN", "starting_structure": "a calculated one from the Materials Project", "slab": {"atoms": 12, "thickness_A": 14.8, "surface_cell": {"a": 4.34, "b": 4.34, "gamma": 120.0}}}, "ground_state": {"method": "r²SCAN", "program": "dft", "energy_above_hull_meV_per_atom": 24, "magnetic_order": "none"}, "notes_on_the_results": {"notes": ["Relaxed in a learned potential, the crystal itself gains a little by distorting, which may have lowered this surface energy by up to 0.06 J/m².", "The remaining notes are on the crystal's structure and ground state.", "The crystal lies 24 meV per atom above another structure of this formula, one built by analogy with a form of ErZnGa, in space group P6_3mc."]}, "run_times": {"this_property": ["The learned potential PET-OMat, first guess at the structure, which DFT may not use (6 atoms): 7 s on 4 vCPUs (Intel Xeon).", "The learned potential PET-OMat, screening and relaxations of candidate slabs, 3 runs (at most 112 atoms): from 29 s (1 face) to 4.1 min (13 faces) on 16 vCPUs (AMD EPYC), summing to 5.6 min.", "r²SCAN relaxation in a fixed cell (30 atoms, 36 k-points, cell with vacuum, 5 steps): 5 s on one H100 GPU.", "r²SCAN relaxation in a fixed cell, 3 runs (cell with vacuum): from 11 s (12 atoms, 81 k-points, 8 steps) to 60 s (24 atoms, 45 k-points, 5 steps) on 16 vCPUs, summing to 1.7 min.", "r²SCAN single point, 5 runs: from 11 s (6 atoms, 1,521 k-points) to 2.6 min (6 atoms, 1,950 k-points) on 4 vCPUs, summing to 6.1 min.", "r²SCAN single point, 2 runs (24 atoms, 104 k-points, cell with vacuum): 47 to 59 s each on 16 vCPUs (Intel Xeon).", "Together these used 2.8 vCPU-hours and 5 s of an H100.", "These runs were for 4 cuts of its faces together."]}}